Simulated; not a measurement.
{"formula": "Mg2HgCdS4", "space_group": "I-42m", "property": "point defect", "of": {"defect": "La on Hg's site"}, "method": {"name": "r²SCAN supercell at one k-point, searched from several starting structures in PBEsol, corrected for its size, and set against HSE06's band edges", "program": "VASP 6.6.1, with our DFT code for the band edges and the permittivity, and pydefect 0.10.1 for the correction"}, "notes": ["Charges from +1 to −1 were calculated, in a supercell of 48 atoms whose images lie 10.8 Å apart. There, at one mean-value k-point, away from Γ, VASP relaxed nine defect structures with PBEsol, and then, with r²SCAN, the best at each charge that the defect held. A relaxation stops, often at its first step in the second functional, once it is predicted to gain under 4 meV more in the first or 8 meV in the second, and that gain is counted. One that runs out of steps may have up to 50 meV left. The size correction (after Kumagai and Oba) uses a static permittivity of 8.8 to 9.6 by axis.", "Only the nearest neighbours are listed, so longer bonds may be left out.", "The remaining notes are on the crystal's structure and ground state.", "The gap in r²SCAN is typically 20 to 30% too narrow, by our tests."], "caution": "Some of these results are doubtful; see the notes after them.", "values": {"stable_charges": null, "transition_levels": null, "formation_energy_with_fermi_level_at_valence_band_top_eV": null, "formation_energy_with_fermi_level_in_mid_gap_eV": null}, "structure": {"cell": {"a": 5.799, "c": 11.475}, "sites": [["Mg", "4d", 0, 0.5, 0.25], ["Hg", "2a", 0, 0, 0], ["Cd", "2b", 0, 0, 0.5], ["S", "8i", 0.2479, 0.2479, 0.3673]], "relaxed_in": "r²SCAN", "starting_structure": "a calculated one from the Alexandria database"}, "ground_state": {"method": "r²SCAN", "program": "our DFT code", "energy_above_hull_meV_per_atom": 27, "magnetic_order": "none"}, "notes_on_the_results": {"notes": ["The band edges are HSE06's, by our DFT code, 2.6 eV apart. Aligned by the mean electrostatic potential, HSE06's valence-band top lies 0.40 eV below r²SCAN's, and its conduction-band bottom 0.16 eV above r²SCAN's, whose gap is 2.02 eV with the supercell's settings. These values leave out spin–orbit coupling, which hardly changes the ground state's gap. Unless it is said below, a deep level stays put while those edges move, so its depth changes by that edge's shift.", "The defect's levels aren't settled, since at a charge of −1 the whole cell rearranged. Started from the same rearrangement, the perfect supercell gains nothing that matters in PBEsol, so the rearrangement is the defect's own, and reaches too far for this cell.", "The study goes on without counting those runs of the defect, so none of the numbers below is settled. That leaves no calculated state at a charge of −1, though one there may be stable. It may lie far lower, so any formation energy below may be far too high, and any charge beyond those that were calculated is a guess. As the Fermi level rises through the gap, the defect's charge goes from +1 to 0. (+1/0) is shallow: no deeper state of its electron was found, and a hydrogen-like model with a calculated band mass of 0.22 free-electron masses binds it by roughly 0.035 eV.", "At a charge of +1, it has 4 S at 2.74 Å, where Hg had 4 S at 2.57 Å.", "Formation energy, not settled: 1.12 eV with the Fermi level in mid-gap (−0.18 eV at the valence-band top and 2.37 eV at the conduction-band bottom), under the conditions of growth that favour the defect most, with chemical potentials, counted from the elements at 0 K, of −5.57 eV for La and 0.00 eV for Hg, in equilibrium with elemental Hg, solid HgS from the Materials Project and solid La₂S₃ from the Materials Project. Where the energy is below zero, the defect would form until it had moved the Fermi level. These energies put the crystal 27 meV per atom above its competing phases of other formulas, which is within the functional's error, so it is taken as level with them, which narrows the chemical potentials' range or fixes them.", "At a charge of −1 at least one starting structure didn't settle, or rearranged the whole cell, and is left out. Where La has a partly filled d or f shell, its levels are less sure, since r²SCAN misplaces such a shell. At a charge of −1 the extra electrons spread widely from each of the search's usual starting structures that settled in PBEsol, whose conduction band lies too low. So three distorted starting structures were relaxed again at a k-point where that band lies 0.61 eV higher. The lowest structure that kept those electrons localised is the best at that charge back at the usual k-point, but its distortion reaches too far for this cell. A DX centre isn't ruled out.", "These further numbers aren't settled. A state at a charge of −1 isn't counted, since the whole cell rearranged. If it is counted, then by r²SCAN's own states, at +1 and −1, (+1/−1) lies 0.00 eV below the conduction-band bottom."], "on_the_method": {"known_error": "Twenty donors' levels were 0.15 eV from measured ones on average, but the seven deeper than 0.1 eV were 0.4 off and the worst 1.4; formation energies were 0.5 eV off for Schottky and Frenkel pairs, nearly all in halides, and a like calculation of neutral oxygen vacancies was 0.8 eV off."}}, "run_times": {"this_property": ["Our DFT code, r²SCAN single point (8 atoms, 75 k-points): 7 s on 4 vCPUs (AMD EPYC).", "Our DFT code, HSE06 single point with band energies (8 atoms, 75 k-points, bands at 1 k-point): 42 s on 16 vCPUs (AMD EPYC).", "Our DFT code, r²SCAN single point with band energies (8 atoms, 5×5×5 k-mesh, bands at 4 k-points): 7 s on 4 vCPUs (AMD EPYC).", "Our DFT code, r²SCAN DFPT Γ-point phonons, permittivity and Born charges with their ground state (8 atoms, 75 k-points, further k-points of its own for the field's response): 22 s on 16 vCPUs (AMD EPYC).", "pydefect, finite-size charge corrections, 17 runs: 3 to 5 s each on 4 vCPUs (AMD EPYC), summing to 69 s.", "Its runs, timed or not, include those on the perfect crystal, and any on an element, but not those behind its hull of competing phases."]}}